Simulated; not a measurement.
{"formula": "RbH2PO3", "space_group": "P2_1/c", "property": "point defect", "of": {"defect": "C on O's site", "site": ["O", "4e", 0.3297, 0.1291, 0.7612]}, "method": {"name": "HSE06 supercell at one k-point, with the atoms held where r²SCAN left them after a search in PBEsol, and corrected for its size", "program": "VASP 6.6.1, with our DFT code for the band gap and the permittivities, and pydefect 0.10.1 for the correction"}, "notes": ["Only the nearest neighbours are listed, so longer bonds may be left out.", "The remaining notes are on the crystal's structure and ground state.", "The gap in r²SCAN is typically 20 to 30% too narrow, by our tests."], "caution": "Some of these results are doubtful; see the notes after them.", "values": {"host_band_gap_eV": 8.1, "stable_charges": [2, 0, -1, -2], "further_charges_may_be_stable": true, "transition_levels": [{"charges": "+2/0", "above_valence_band_eV": 3.11, "below_conduction_band_eV": 4.99}, {"charges": "0/-1", "above_valence_band_eV": 3.53, "below_conduction_band_eV": 4.57}, {"charges": "-1/-2", "above_valence_band_eV": 5.99, "below_conduction_band_eV": 2.11}]}, "structure": {"cell": {"a": 7.547, "b": 8.695, "c": 12.535, "beta": 102.59}, "sites": [["Rb", "4e", 0.0531, 0.0192, 0.2305], ["Rb", "4e", 0.3992, 0.2408, 0.4875], ["H", "4e", 0.1945, 0.5906, 0.0187], ["H", "4e", 0.2676, 0.5916, 0.5487], ["H", "4e", 0.2357, 0.1505, 0.6931], ["H", "4e", 0.3704, 0.6384, 0.2444], ["P", "4e", 0.0719, 0.715, 0.0027], ["P", "4e", 0.4738, 0.5022, 0.2529], ["O", "4e", -0.0008, 0.7368, 0.1036], ["O", "4e", 0.062, 0.1891, 0.604], ["O", "4e", 0.1943, 0.6436, 0.4815], ["O", "4e", 0.3297, 0.1291, 0.7612], ["O", "4e", 0.395, 0.0052, 0.1374], ["O", "4e", 0.4497, 0.5149, 0.847]], "relaxed_in": "r²SCAN", "starting_structure": "a measured one from the Crystallography Open Database"}, "ground_state": {"method": "r²SCAN", "program": "our DFT code", "energy_above_hull_meV_per_atom": 4, "magnetic_order": "none"}, "notes_on_the_results": {"notes": ["Charges from +2 to −2 were calculated, in a supercell of 112 atoms whose images lie 11.5 Å apart. There, at one mean-value k-point, away from Γ, VASP relaxed 16 defect structures with PBEsol, and then, with r²SCAN, the best at each charge that the defect held. A relaxation stops, often at its first step in the second functional, once it is predicted to gain under 4 meV more in the first or 8 meV in the second, and that gain is counted. One that runs out of steps may have up to 50 meV left. The size correction (after Kumagai and Oba) uses a static permittivity of 4.7 to 5.6 by axis. Of three sites it is on the one that is lowest at a charge of −2, by 0.04 and 1.87 eV in PBEsol. Its other charges were started only there, and on another site its levels may differ. Of the six sites that O has, only three were calculated.", "VASP then ran HSE06 on five of the defect's structures and on the perfect cell, with the atoms held. Those are the states that were stable in r²SCAN or might become so, and the hybrid hasn't tested any other charge. The valence-band top is the perfect cell's highest level, moved by r²SCAN's step from its k-point to the true top, and the gap of 8.1 eV is HSE06's by our DFT code.", "As the Fermi level rises through the gap, the defect's charge goes from +2 to 0, then −1, then −2. (+2/0) lies 3.11 eV above the valence-band top and 4.99 eV below the conduction-band bottom. It takes more than one electron at once, but there the charge +1 lies 0.00 eV higher, so near that a negative U isn't shown. (0/−1) lies 3.53 eV above the valence-band top and 4.57 eV below the conduction-band bottom. (−1/−2) lies 5.99 eV above the valence-band top and 2.11 eV below the conduction-band bottom.", "Counting from the valence-band top, the study from r²SCAN's energies, in the same gap, has (+2/+1) at 2.98 eV; (+1/0) at 3.03 eV; (0/−1) at 3.41 eV; (−1/−2) at 6.02 eV.", "At a charge of −2, it has 1 H at 1.10 Å and 1 P at 1.64 Å, where O had 1 H at 1.00 Å and 1 P at 1.60 Å, and lies 0.3 Å off the site. At a charge of −1, with one unpaired electron and 80% of the atoms' spin on one C, it has 1 H at 1.10 Å and 1 P at 1.71 Å, where O had 1 H at 1.00 Å and 1 P at 1.60 Å, and lies 0.3 Å off the site. At a charge of 0, it has 1 H at 1.10 Å and 1 P at 1.70 Å, where O had 1 H at 1.00 Å and 1 P at 1.60 Å, and lies 0.6 Å off the site. At a charge of +2, it has 2 H at 1.09 Å and 1 P at 1.73 Å, where O had 1 H at 1.00 Å and 1 P at 1.60 Å, and lies 0.9 Å off the site, and one H atom has moved 1.7 Å towards the defect's site.", "In the study in r²SCAN, the last electron at a charge of −2 is bound hardly more deeply, if at all, than one that traps itself in the perfect crystal, which gains 2.18 eV with its self-interaction avoided. So it may belong or pass to the host, and that charge may not be stable. HSE06 often makes so wide a gap too narrow, by a few tenths of an eV or, in the widest, by over 2 eV, so levels may lie further from one edge or both than is given, and one just inside the true gap may be missed."], "on_the_method": {"known_error": "Only two deep acceptors' levels were checked, which were 0.06 and 0.13 eV deeper than measured."}}, "run_times": {"this_property": ["Our DFT code, r²SCAN single point (56 atoms, 12 k-points): 10 s on 16 vCPUs (AMD EPYC).", "Our DFT code, HSE06 single point with band energies (56 atoms, 12 k-points, bands at 2 k-points): 3.8 min on 32 vCPUs (AMD EPYC).", "Our DFT code, r²SCAN single point with band energies (56 atoms, 24 k-points, bands at 4 k-points): 12 s on 16 vCPUs (AMD EPYC).", "Our DFT code, r²SCAN DFPT Γ-point phonons, permittivity and Born charges with their ground state (56 atoms, 12 k-points, further k-points of its own for the field's response): 2.8 min on 16 vCPUs (AMD EPYC).", "pydefect, finite-size charge corrections, 22 runs: 2 to 4 s each on 4 vCPUs, summing to 59 s.", "Its runs, timed or not, include those on the perfect crystal, and the semilocal search for the defect's structures."]}}